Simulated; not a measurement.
{"formula": "LaMg3Zn2", "space_group": "C2/m", "property": "electric field gradients and quadrupole couplings", "method": {"name": "r²SCAN", "program": "dft", "known_error": "In our tests on 74 crystals, 83 quadrupole couplings of various elements lay typically 10% from the measured ones, and within 25% four times in five, though small ones can be far off."}, "notes": ["The gradients are for atoms at rest. Vzz is the tensor's principal value of largest size. A coupling is the size of eQVzz/h, for the isotope's tabulated quadrupole moment Q (Stone, IAEA, INDC(NDS)-0833, 2021). A site's number counts its element's sites in the structure's order."], "caution": "Some of these results are doubtful; see the notes after them.", "structure": {"cell": {"a": 16.655, "b": 4.505, "c": 8.205, "beta": 116.62}, "sites": [["La", "4i", 0.148, 0, 0.0658], ["Mg", "4i", 0.0445, 0, 0.3712], ["Mg", "4i", 0.3144, 0, 0.5519], ["Mg", "4i", 0.4006, 0, 0.3036], ["Zn", "4i", 0.2007, 0, 0.7143], ["Zn", "4i", 0.4806, 0, 0.841]], "relaxed_in": "r²SCAN", "starting_structure": "a calculated one from the Alexandria database"}, "values": {"sites": {"La": {"Vzz_1e21_V_per_m2": 4.94, "asymmetry": 0.08, "Vzz_axis": "at 74° to its shortest bond (to Zn)", "isotope": "139La", "quadrupole_coupling_size_MHz": 24.6, "highest_NQR_line_MHz": 5.26}, "Mg1": {"Vzz_1e21_V_per_m2": 0.58, "asymmetry": 0.74, "isotope": "25Mg", "quadrupole_coupling_size_MHz": 2.77, "highest_NQR_line_MHz": 0.765}, "Mg2": {"Vzz_1e21_V_per_m2": -0.68, "asymmetry": 0.32, "isotope": "25Mg", "quadrupole_coupling_size_MHz": 3.26, "highest_NQR_line_MHz": 0.96}, "Mg3": {"Vzz_1e21_V_per_m2": 1.02, "asymmetry": 0.4, "isotope": "25Mg", "quadrupole_coupling_size_MHz": 4.93, "highest_NQR_line_MHz": 1.44}, "Zn1": {"Vzz_1e21_V_per_m2": 1.4, "asymmetry": 0.84, "isotope": "67Zn", "quadrupole_coupling_size_MHz": 4.13, "highest_NQR_line_MHz": 1.12}, "Zn2": {"Vzz_1e21_V_per_m2": -1.14, "asymmetry": 0.24, "isotope": "67Zn", "quadrupole_coupling_size_MHz": 3.36, "highest_NQR_line_MHz": 0.996}}}, "ground_state": {"method": "r²SCAN", "program": "dft", "energy_above_hull_meV_per_atom": 31, "magnetic_order": "none"}, "notes_on_the_results": {"notes": ["At Mg1, Mg2, Mg3, Zn1 and Zn2, a coarser mesh of k-points may change the gradient by up to a quarter, or by 0.04 × 10²¹ V/m² where it is small.", "Where the asymmetry is near 1, Vzz's sign and axis say little."]}, "run_times": {"this_property": ["r²SCAN single point with electric field gradients, 2 runs (12 atoms): 15 s (384 k-points) and 28 s (768 k-points) on 16 vCPUs (AMD EPYC)."]}}